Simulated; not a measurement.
{"formula": "NiRh2O4", "space_group": "I4_1/amd", "property": "a calculation that gave no result", "of": {"calculation": "a fit to the energies of spin orders", "settings": {"transition": "Néel"}}, "method": {"name": "a fit to the energies of spin orders, for the crystal as relaxed in r²SCAN+U (U = 2.4 eV on Ni)", "program": "The DFT code for the ground state"}, "notes": ["Those differ slightly, which adds to the error of any difference between the runs, and can by itself fail a check.", "The remaining notes are on the crystal's structure and ground state.", "In our tests on oxides of divalent Mn or Ni, the gap in r²SCAN with a U was mostly too narrow, by up to 1.8 eV.", "r²SCAN+U can choose the wrong magnetic order, or give one to a crystal that really has none."], "caution": "The crystal's structure or ground state is in some doubt; see the notes after the results.", "structure": {"origin_choice": 2, "cell": {"a": 6.007, "c": 8.57}, "sites": [["Ni", "4a", 0, 0.75, 0.125], ["Rh", "8d", 0, 0, 0.5], ["O", "16h", 0, 0.0185, 0.2613]], "relaxed_in": "r²SCAN+U (U = 2.4 eV on Ni)", "starting_structure": "a calculated one from the Materials Project"}, "ground_state": {"method": "r²SCAN+U", "program": "dft", "energy_above_hull_meV_per_atom": 50, "magnetic_order": "antiferromagnetic"}, "notes_on_the_results": {"notes": ["The script that sets up and analyses its runs stopped with an error, which tells nothing about the crystal or the program.", "The remaining notes are on the crystal's structure and ground state.", "The crystal's structure is within 0.1 Å of space group Fd-3m.", "In its magnetic order, a distortion strains the crystal by up to 2.3% and shifts atoms by up to 0.04 Å, which is averaged out in the structure that is given."]}, "run_times": {"this_calculation": ["r²SCAN+U single point, 4 runs (28 atoms, 32 k-points, spin-polarised): 11 to 17 s each on 16 vCPUs (AMD EPYC), summing to 57 s.", "r²SCAN+U single point (28 atoms, 36 k-points, spin-polarised): 35 s on 4 vCPUs (AMD EPYC).", "r²SCAN+U single point, 6 runs (spin-polarised): from 21 s (14 atoms, 75 k-points) to 2.6 min (28 atoms, 32 k-points) on 4 vCPUs (AMD EPYC), summing to 7.0 min.", "UppASD, classical Heisenberg Monte Carlo temperature scan with the model's ground state, unfinished (4 spins and 16 couplings per cell, supercells of some thousands of spins): 22 s on 16 vCPUs (AMD EPYC).", "Together these used 52 vCPU-minutes."]}}